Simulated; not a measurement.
{"formula": "Ca2YPtO6", "space_group": "P2_1/c", "property": "Bader charges", "method": {"name": "r²SCAN, with Bader's analysis of the density", "program": "our DFT code", "known_error": "In our tests on over 100 crystals, our DFT code's and VASP's mean charges of an element differed by 0.01 e in the median, and by about 0.3 e at most, in perchlorates, where our DFT code's match a calculation with all the electrons."}, "notes": ["A Bader charge is not an oxidation state: in a salt it's usually smaller, and in an alloy it also counts how the atoms share the space.", "Our own script averages the atoms' charges, and gives any maximum of the density on a bond between two like atoms of a non-metal or metalloid to those atoms.", "Electrons between the atoms, as in an electride, count as an atom's unless the density has a maximum there.", "The values leave out spin–orbit coupling.", "The remaining notes are on the crystal's structure and ground state.", "Without a U, r²SCAN can turn an insulating oxide or halide with moments into a metal.", "The magnetic orders were compared without spin–orbit coupling, which is strong on Pt, and can change which is lowest.", "r²SCAN can give a metal moments that are too large, or that the real one lacks, and can choose the wrong order."], "caution": "The crystal's structure or ground state is in some doubt; see the notes after the results.", "structure": {"cell": {"a": 5.567, "b": 5.779, "c": 9.673, "beta": 124.43}, "sites": [["Ca", "4e", 0.2682, 0.0579, 0.75], ["Y", "2a", 0, 0, 0], ["Pt", "2d", 0.5, 0, 0.5], ["O", "4e", 0.1556, 0.0437, 0.267], ["O", "4e", 0.2708, 0.6891, 0.0574], ["O", "4e", 0.382, 0.2156, 0.0616]], "relaxed_in": "r²SCAN", "starting_structure": "a calculated one from the Alexandria database"}, "values": {"mean_charges_e": {"Ca": 1.6, "Y": 2.19, "Pt": 1.83, "O": -1.2}, "mean_basin_volumes_Å3": {"Ca": 11.9, "Y": 12.0, "Pt": 11.7, "O": 13.5}}, "ground_state": {"method": "r²SCAN", "program": "our DFT code", "energy_above_hull_meV_per_atom": 54, "magnetic_order": "ferromagnetic"}, "notes_on_the_results": {"notes": ["The remaining notes are on the crystal's structure and ground state.", "Spin–orbit coupling takes the ground state's density of states at the Fermi level from 0.44 to 0.61 per eV per atom. So large a change may come from a sharp peak, and is then unreliable.", "Spin–orbit coupling takes the ground state's largest spin moment from 0.33 to 0.14 μB."]}, "run_times": {"this_property": ["Our DFT code, r²SCAN single point with Bader charges (20 atoms, 576 k-points, spin-polarised): 2.0 min on 16 vCPUs (AMD EPYC)."]}}